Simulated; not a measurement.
{"formula": "InSe", "space_group": "P6_3/mmc", "property": "core-level binding energy in X-ray photoemission", "of": {"line": "Se 3d5/2"}, "method": {"name": "HSE06 without the valence electrons' spin–orbit coupling, with a core electron taken out of one atom in a supercell of 72 atoms, and the valence electrons relaxed (ΔSCF)", "program": "dft", "known_error": "In our tests without moments, this calculation in HSE06 put 15 measured lines of elements past Ti too low by 0.4 to 2.8 eV, so only differences between one element's crystals should be set against measurements."}, "notes": ["The hole leaves the supercell charged. The DFT code adds 0.21 eV for its periodic images, with the electrons' permittivity of 6.8 to 7.2 that it gives in r²SCAN.", "Counted from the valence band's top, an energy tells as much of that top as of the atom's charge, and a spectrum that is counted from the Fermi level would lie higher.", "The energies are the calculation's own, with no measured line to set their scale. In the supercell, the DFT code's search for a lower state of the electrons was off. Satellites, vibrations and surfaces are left out."], "caution": "The crystal's structure or ground state is in some doubt; see the notes after the results.", "structure": {"cell": {"a": 4.017, "c": 16.931}, "sites": [["In", "4f", "1/3", "2/3", 0.1677], ["Se", "4f", "1/3", "2/3", 0.5928]], "relaxed_in": "r²SCAN+rVV10", "starting_structure": "a calculated one from the Materials Project"}, "values": {"binding_energy_from_the_valence_band_top_eV": 53.06, "counted_from": "the valence band's top"}, "ground_state": {"method": "r²SCAN+rVV10", "program": "dft", "energy_above_hull_meV_per_atom": 0, "magnetic_order": "none"}, "notes_on_the_results": {"notes": ["The same calculation in plain r²SCAN gives 54.25 eV. Part of that difference is the core's own, and alike in all of the element's crystals.", "The remaining notes are on the crystal's structure and ground state.", "At its size, the gap in r²SCAN+rVV10 is typically 20 to 40% too narrow, by our tests, and can be under half the real one."]}, "run_times": {"this_property": ["HSE06 single point (8 atoms, 72 k-points): 14 s on 16 vCPUs (AMD EPYC).", "r²SCAN DFPT permittivity and Born charges with their ground state (8 atoms, 243 k-points, further k-points of its own for the field's response): 22 s on 16 vCPUs (AMD EPYC).", "pydefect, image-charge correction: 2 s on 4 vCPUs (AMD EPYC).", "HSE06 ΔSCF core-level binding energy from a ground state and a spin-polarised core-hole run (72 atoms, 2×2×2 k-mesh): 93 min on 32 vCPUs (Intel Xeon).", "r²SCAN+rVV10 single point (8 atoms, 72 k-points): 8 s on 4 vCPUs (AMD EPYC).", "r²SCAN single point (8 atoms, 72 k-points): 7 s on 4 vCPUs (AMD EPYC).", "r²SCAN ΔSCF core-level binding energy from a ground state and a spin-polarised core-hole run (72 atoms, 2×2×2 k-mesh): 3.9 min on 16 vCPUs (AMD EPYC).", "Together these used 51 vCPU-hours."]}}